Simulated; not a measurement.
{"formula": "CsMo3S3", "space_group": "P6_3/m", "property": "optical response and colour of a metal", "method": {"name": "r²SCAN", "program": "dft", "known_error": "In our tests on 21 metals, its reflectance near 633 nm missed the measured one by 4 percentage points in the median, but by 19 to 28 in copper, TiN and AuAl₂, and in an earlier test by 38 in VN."}, "notes": ["The spectrum is that of independent particles, without local fields or spin–orbit coupling. The free electrons' damping isn't calculated, but taken as 0.1 eV. The transitions between bands are smeared by 0.1 eV, and their lifetimes, which would smooth peaks and dips, are left out.", "A reflectance is a flat surface's at normal incidence, and the colour is that of its mirror reflection in daylight. They and ε are means over polarisations. The film is free-standing and has that mean ε, and the sunlight is AM1.5G. The sphere is far smaller than the wavelength, and a value for a range is a mean over photon energy.", "The lowest plasmon is taken as the first energy at which ε₁ rises through zero with an ε₂ under 2, or under 5 if that zero is sharp. The strongest peak of energy loss can lie far higher."], "caution": "Some of these results are doubtful; see the notes after them.", "values": {"unscreened_plasma_energy_of_free_electrons_eV": 1.74, "least_unscreened_plasma_energy_over_polarisations_eV": 0.0, "polarisation_of_plasmon_and_onset": "along c", "lowest_plasmon_eV": 0.84, "interband_onset_eV": 2.14, "width_of_clear_window_above_plasmon_eV": 1.3, "reflectance_percent": {"450 nm": 42, "550 nm": 34, "633 nm": 32, "650 nm": 32}, "permittivity_at_633_nm": {"ε1": 12, "ε2": 3.0}, "interband_ε2": {"0.5 eV": 0.0, "0.75 eV": 0.0, "1 eV": 0.0, "1.25 eV": 0.02, "1.5 eV": 0.75, "2 eV": 2.9, "3 eV": 14, "5 eV": 6.9}, "colour_CIELAB": {"L*": 65, "a*": 0, "b*": -10, "C*": 10}, "sunlight_absorbed_by_an_opaque_piece_percent": 67, "daylight_through_a_10_nm_film_percent": 51, "width_of_hyperbolic_range_eV": 0.48, "absorption_of_a_small_sphere_in_water_um2_per_um3": {"400 to 700 nm": 4.9, "700 to 1350 nm": 0.87}, "mean_interband_ε2_from_800_to_2500_nm": 0.1}, "structure": {"cell": {"a": 9.414, "c": 4.426}, "sites": [["Cs", "2c", "1/3", "2/3", 0.25], ["Mo", "6h", 0.0249, 0.1728, 0.25], ["S", "6h", 0.3276, 0.2786, 0.25]], "relaxed_in": "r²SCAN", "starting_structure": "a calculated one from the Materials Project"}, "ground_state": {"method": "r²SCAN", "program": "dft", "energy_above_hull_meV_per_atom": 0, "magnetic_order": "none"}, "notes_on_the_results": {"notes": ["The free electrons' plasma energy is 1.74 eV (0.0 across c and 3.0 along c). The plasmon is given for light polarised along c, where the crystal conducts best. With the transitions between bands, the lowest plasmon lies at 0.84 eV, where that polarisation's ε₁ rises through zero and ε₂, with the free electrons' part, is 1.5. By axis, the lowest plasmons are: none under 8 eV (a zero at 6.63 eV is too damped) across c and 0.84 eV along c.", "Up to 8 eV, the mean ε₂ of the transitions between bands has local peaks of 18 at 2.8 eV, 11 at 4.2 eV and 12 at 5.7 eV. For light polarised along c, the ε₂ of the transitions between bands first reaches 1 at 2.14 eV. It stays under 1 from the plasmon up to 2.14 eV, which is a clear window of 1.30 eV.", "At 633 nm, depending on the polarisation, it reflects 29% across c and 37% along c, a contrast of 8 points.", "Between 0.5 and 5 eV, a small sphere of it in water absorbs with its most prominent peak at 3.87 eV, where its cross-section for each volume is 42 μm² per μm³ and ε is −2.5 + 4.4i for the polarisation that absorbs most. By 5 eV that cross-section has risen further, to 51. The sphere's plasmon needs ε₁ near −3.5 and a small ε₂.", "From 0.3 eV, the lowest energy that is looked at, to 0.78 eV the crystal is hyperbolic: ε₁ is negative for one polarisation and positive for another, and in both larger in size than ε₂. The loss matters least at 0.49 eV, where ε is 9.5 + 0.00i across c and −24 + 7.4i along c. Its upper end is set by the negative ε₁, and just beyond it ε is −1.7 + 1.8i along c.", "Its free electrons move almost only along one direction. Such a metal often opens a gap by a Peierls distortion, which needs a larger cell or less symmetry than the relaxation allows.", "The remaining notes are on the crystal's structure and ground state.", "The ground state's bands, in r²SCAN, touch or overlap only slightly, and that functional can close a real gap."]}, "run_times": {"this_property": ["r²SCAN single point with independent-particle optics (14 atoms, 128 k-points, 125 empty bands): 66 min on 4 vCPUs (AMD EPYC)."]}}